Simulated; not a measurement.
{"formula": "MgV4O9", "space_group": "P4/n", "property": "infrared spectrum", "method": {"name": "r²SCAN+U (U = 1 eV on V), from the harmonic vibrations at Γ and the Born charges, with those charges from Berry phases, and with the electronic permittivity in HSE06", "program": "dft", "known_error": "In our tests of r²SCAN on 200 measured infrared and Raman lines of 41 crystals, half of the frequencies were within 1.6% and nine in ten within 7%, soft ones worst, but no intensity was compared with a measurement; none of those tests was on a magnet."}, "notes": ["In our tests HSE06's electronic permittivity was 5% below the measured one in MnO, and 7 to 25% below PBEsol+U's in four oxides.", "By symmetry, the optical modes are 10Ag + 10Bg + 11Eg, seen in Raman spectra alone; 10Au + 10Eu, seen in infrared spectra alone; and 9Bu, seen in neither.", "Only a few kinds of bond are examined in naming a mode's motion, so it may also stretch others.", "The lines are at their harmonic, transverse frequencies. Stability away from Γ wasn't calculated. Intensities are areas, averaged over directions and for a mole of the formula as it's written. A relative one has the largest as 100, and is null where symmetry forbids the line. Brackets give the direction of the field that is absorbed. Only the main shares of the kinetic energy are given.", "The remaining notes are on the crystal's structure and ground state.", "r²SCAN+U can choose the wrong magnetic order, or give one to a crystal that really has none.", "A U can give moments to a compound with one d electron that really has none, as it does the metal SrVO₃, and VO₂, whose ions really pair."], "values": {"infrared_active_lines": 20, "strongest_line_cm-1": 548, "its_intensity_km_per_mol": 4561, "total_intensity_km_per_mol": 10199, "highest_polar_longitudinal_frequency_cm-1": 1078, "lines": [{"frequency_cm-1": 64, "symmetry": "Bg", "relative_intensity": null, "raman_active": true, "kinetic_energy": "O 80%, V 20%"}, {"frequency_cm-1": 108, "symmetry": "Bu", "relative_intensity": null, "raman_active": false, "kinetic_energy": "O 63%, V 37%"}, {"frequency_cm-1": 123, "symmetry": "Ag", "relative_intensity": null, "raman_active": true, "kinetic_energy": "V 39%, O 37%, Mg 23%"}, {"frequency_cm-1": 132, "symmetry": "Eu (⊥ c)", "relative_intensity": 0, "raman_active": false, "kinetic_energy": "V 57%, O 41%"}, {"frequency_cm-1": 140, "symmetry": "Au (∥ c)", "relative_intensity": 0, "raman_active": false, "kinetic_energy": "O 65%, V 34%"}, {"frequency_cm-1": 141, "symmetry": "Eg", "relative_intensity": null, "raman_active": true, "kinetic_energy": "O 47%, V 32%, Mg 21%"}, {"frequency_cm-1": 166, "symmetry": "Eu (⊥ c)", "relative_intensity": 5, "raman_active": false, "kinetic_energy": "Mg 62%, O 27%"}, {"frequency_cm-1": 168, "symmetry": "Bg", "relative_intensity": null, "raman_active": true, "kinetic_energy": "O 50%, V 50%"}, {"frequency_cm-1": 179, "symmetry": "Eg", "relative_intensity": null, "raman_active": true, "kinetic_energy": "Mg 43%, V 29%, O 27%"}, {"frequency_cm-1": 185, "symmetry": "Eu (⊥ c)", "relative_intensity": 11, "raman_active": false, "kinetic_energy": "O 69%, Mg 28%"}, {"frequency_cm-1": 189, "symmetry": "Bu", "relative_intensity": null, "raman_active": false, "kinetic_energy": "O 54%, V 46%"}, {"frequency_cm-1": 201, "symmetry": "Eg", "relative_intensity": null, "raman_active": true, "kinetic_energy": "O 50%, Mg 30%, V 20%"}, {"frequency_cm-1": 202, "symmetry": "Au (∥ c)", "relative_intensity": 6, "raman_active": false, "kinetic_energy": "Mg 69%, O 24%"}, {"frequency_cm-1": 203, "symmetry": "Ag", "relative_intensity": null, "raman_active": true, "kinetic_energy": "O 64%, Mg 20%, V 15%"}, {"frequency_cm-1": 217, "symmetry": "Bu", "relative_intensity": null, "raman_active": false, "kinetic_energy": "O 55%, V 45%"}, {"frequency_cm-1": 221, "symmetry": "Ag", "relative_intensity": null, "raman_active": true, "kinetic_energy": "Mg 53%, O 31%, V 16%"}, {"frequency_cm-1": 245, "symmetry": "Au (∥ c)", "relative_intensity": 3, "raman_active": false, "kinetic_energy": "O 63%, V 23%"}, {"frequency_cm-1": 253, "symmetry": "Eu (⊥ c)", "relative_intensity": 0, "raman_active": false, "kinetic_energy": "O 80%, V 20%"}, {"frequency_cm-1": 259, "symmetry": "Eg", "relative_intensity": null, "raman_active": true, "kinetic_energy": "O 66%, V 34%"}, {"frequency_cm-1": 262, "symmetry": "Bu", "relative_intensity": null, "raman_active": false, "kinetic_energy": "O 85%, V 15%"}, {"frequency_cm-1": 265, "symmetry": "Bg", "relative_intensity": null, "raman_active": true, "kinetic_energy": "V 57%, O 43%"}, {"frequency_cm-1": 265, "symmetry": "Au (∥ c)", "relative_intensity": 2, "raman_active": false, "kinetic_energy": "O 64%, V 29%"}, {"frequency_cm-1": 266, "symmetry": "Ag", "relative_intensity": null, "raman_active": true, "kinetic_energy": "O 66%, V 32%"}, {"frequency_cm-1": 277, "symmetry": "Eg", "relative_intensity": null, "raman_active": true, "kinetic_energy": "O 63%, V 35%"}, {"frequency_cm-1": 297, "symmetry": "Bg", "relative_intensity": null, "raman_active": true, "kinetic_energy": "O 83%, V 17%"}, {"frequency_cm-1": 308, "symmetry": "Au (∥ c)", "relative_intensity": 0, "raman_active": false, "kinetic_energy": "O 64%, V 35%"}, {"frequency_cm-1": 319, "symmetry": "Ag", "relative_intensity": null, "raman_active": true, "kinetic_energy": "V 54%, O 46%"}, {"frequency_cm-1": 333, "symmetry": "Bg", "relative_intensity": null, "raman_active": true, "kinetic_energy": "O 74%, V 26%"}, {"frequency_cm-1": 336, "symmetry": "Eu (⊥ c)", "relative_intensity": 3, "raman_active": false, "kinetic_energy": "O 51%, V 48%"}, {"frequency_cm-1": 338, "symmetry": "Eg", "relative_intensity": null, "raman_active": true, "kinetic_energy": "V 55%, O 45%"}, {"frequency_cm-1": 345, "symmetry": "Bu", "relative_intensity": null, "raman_active": false, "kinetic_energy": "O 78%, V 22%"}, {"frequency_cm-1": 349, "symmetry": "Au (∥ c)", "relative_intensity": 0, "raman_active": false, "kinetic_energy": "O 75%, V 25%"}, {"frequency_cm-1": 368, "symmetry": "Bg", "relative_intensity": null, "raman_active": true, "kinetic_energy": "O 84%, V 16%"}, {"frequency_cm-1": 385, "symmetry": "Bu", "relative_intensity": null, "raman_active": false, "kinetic_energy": "V 55%, O 45%"}, {"frequency_cm-1": 390, "symmetry": "Ag", "relative_intensity": null, "raman_active": true, "kinetic_energy": "V 62%, O 38%"}, {"frequency_cm-1": 444, "symmetry": "Eg", "relative_intensity": null, "raman_active": true, "kinetic_energy": "O 74%, V 26%"}, {"frequency_cm-1": 451, "symmetry": "Ag", "relative_intensity": null, "raman_active": true, "kinetic_energy": "O 56%, V 43%"}, {"frequency_cm-1": 458, "symmetry": "Eu (⊥ c)", "relative_intensity": 0, "raman_active": false, "kinetic_energy": "O 73%, V 26%"}, {"frequency_cm-1": 466, "symmetry": "Bg", "relative_intensity": null, "raman_active": true, "kinetic_energy": "O 57%, V 43%"}, {"frequency_cm-1": 480, "symmetry": "Eg", "relative_intensity": null, "raman_active": true, "kinetic_energy": "O 75%, V 24%"}, {"frequency_cm-1": 482, "symmetry": "Bg", "relative_intensity": null, "raman_active": true, "kinetic_energy": "O 59%, V 41%"}, {"frequency_cm-1": 486, "symmetry": "Bu", "relative_intensity": null, "raman_active": false, "kinetic_energy": "O 63%, V 37%"}, {"frequency_cm-1": 495, "symmetry": "Eu (⊥ c)", "relative_intensity": 17, "raman_active": false, "kinetic_energy": "O 80%, V 20%"}, {"frequency_cm-1": 523, "symmetry": "Au (∥ c)", "relative_intensity": 13, "raman_active": false, "kinetic_energy": "O 68%, V 32%"}, {"frequency_cm-1": 542, "symmetry": "Ag", "relative_intensity": null, "raman_active": true, "kinetic_energy": "O 99%"}, {"frequency_cm-1": 548, "symmetry": "Eu (⊥ c)", "relative_intensity": 100, "raman_active": false, "kinetic_energy": "O 70%, V 30%"}, {"frequency_cm-1": 561, "symmetry": "Au (∥ c)", "relative_intensity": 0, "raman_active": false, "kinetic_energy": "O 85%", "motion": "stretches V–O"}, {"frequency_cm-1": 570, "symmetry": "Eg", "relative_intensity": null, "raman_active": true, "kinetic_energy": "O 92%"}, {"frequency_cm-1": 608, "symmetry": "Ag", "relative_intensity": null, "raman_active": true, "kinetic_energy": "O 88%"}, {"frequency_cm-1": 652, "symmetry": "Au (∥ c)", "relative_intensity": 0, "raman_active": false, "kinetic_energy": "O 78%, V 22%"}, {"frequency_cm-1": 675, "symmetry": "Eu (⊥ c)", "relative_intensity": 10, "raman_active": false, "kinetic_energy": "O 93%", "motion": "stretches V–O"}, {"frequency_cm-1": 699, "symmetry": "Bg", "relative_intensity": null, "raman_active": true, "kinetic_energy": "O 93%", "motion": "stretches V–O"}, {"frequency_cm-1": 713, "symmetry": "Eg", "relative_intensity": null, "raman_active": true, "kinetic_energy": "O 86%"}, {"frequency_cm-1": 727, "symmetry": "Bu", "relative_intensity": null, "raman_active": false, "kinetic_energy": "O 82%, V 18%", "motion": "stretches V–O"}, {"frequency_cm-1": 952, "symmetry": "Bg", "relative_intensity": null, "raman_active": true, "kinetic_energy": "O 76%, V 24%", "motion": "stretches V–O"}, {"frequency_cm-1": 962, "symmetry": "Bu", "relative_intensity": null, "raman_active": false, "kinetic_energy": "O 76%, V 24%", "motion": "stretches V–O"}, {"frequency_cm-1": 965, "symmetry": "Eu (⊥ c)", "relative_intensity": 6, "raman_active": false, "kinetic_energy": "O 76%, V 23%", "motion": "stretches V–O"}, {"frequency_cm-1": 977, "symmetry": "Eg", "relative_intensity": null, "raman_active": true, "kinetic_energy": "O 76%, V 24%", "motion": "stretches V–O"}, {"frequency_cm-1": 986, "symmetry": "Au (∥ c)", "relative_intensity": 47, "raman_active": false, "kinetic_energy": "O 76%, V 24%", "motion": "stretches V–O"}, {"frequency_cm-1": 1015, "symmetry": "Ag", "relative_intensity": null, "raman_active": true, "kinetic_energy": "O 74%, V 26%", "motion": "stretches V–O"}]}, "structure": {"origin_choice": 2, "cell": {"a": 8.165, "c": 4.821}, "sites": [["Mg", "2c", 0.25, 0.25, 0.317], ["V", "8g", 0.0338, 0.6584, 0.1401], ["O", "2a", 0.25, 0.75, 0], ["O", "8g", 0.0138, 0.3164, 0.5376], ["O", "8g", 0.0472, 0.1455, 0.0426]], "relaxed_in": "r²SCAN+U (U = 1 eV on V)", "starting_structure": "a calculated one from the Alexandria database"}, "ground_state": {"method": "r²SCAN+U", "program": "dft", "energy_above_hull_meV_per_atom": 57, "magnetic_order": "antiferromagnetic"}, "notes_on_the_results": {"notes": ["The Born charges, as means over directions and each element's atoms, are 2.68 for Mg, 3.42 for V and −1.82 for O. A line's dipole needn't follow from the mean Born charges, since their principal values run from −2.96 to −0.84 for O."]}, "run_times": {"this_property": ["r²SCAN+U finite-difference Γ-point phonons with their ground state (28 atoms, 48 k-points, spin-polarised): 22 min on 16 vCPUs (AMD EPYC).", "r²SCAN+U single point with Berry-phase polarisation, 8 runs (28 atoms, 96 k-points, spin-polarised): 14 to 22 s each on one H100 GPU, summing to 2.6 min.", "r²SCAN+U single point with Berry-phase polarisation, 16 runs (28 atoms, 96 k-points, spin-polarised): 87 s to 4.5 min each on 16 vCPUs, summing to 41 min.", "HSE06 single point (28 atoms, 16 k-points, spin-polarised): 2.9 min on 16 vCPUs (AMD EPYC).", "HSE06 DFPT permittivity and Born charges with their ground state (28 atoms, 16 k-points, spin-polarised): 13 min on 32 vCPUs (AMD EPYC).", "Together these used 24 vCPU-hours and 2.6 min of an H100."]}}